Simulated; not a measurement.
{"formula": "CoP4O12", "space_group": "C2/c", "property": "magnetic ground state among collinear orders", "method": {"name": "r²SCAN+U (U = 2.3 eV on Co)", "program": "dft", "known_error": "On oxides and halides with a U in our tests, it told rightly whether a magnet has a net moment or is an antiferromagnet in 158 of 184, missed measured ordered moments by 0.3 μB on average, and gave an order to 10 of 11 that really have none. Its competing phases and elements may have used any of our builds. Put on one zero, their energies agreed within 0.13 meV per atom in nine of ten, but about one magnetic run in fifty ended in another state."}, "notes": ["The moments are spins alone, and a site's is that within a sphere whose radius is about 0.4 of its atom's shortest bond.", "A label such as O3 counts that element's sites, in the structure's order.", "In our tests on oxides, the gap in r²SCAN with a U missed measured ones by 0.5 eV on average, and was about as often too wide as too narrow."], "caution": "Some of these results are doubtful; see the notes after them.", "structure": {"cell": {"a": 9.259, "b": 13.801, "c": 6.895, "beta": 109.65}, "sites": [["Co", "4e", 0, 0.1386, 0.25], ["P", "8f", 0.0643, 0.3424, 0.0835], ["P", "8f", 0.1388, 0.0734, 0.6954], ["O", "4e", 0, 0.392, 0.25], ["O", "4e", 0, 0.8802, 0.25], ["O", "8f", -0.0524, 0.3671, 0.8756], ["O", "8f", 0.1224, 0.0334, 0.1708], ["O", "8f", 0.1069, 0.2394, 0.1427], ["O", "8f", 0.1554, 0.1312, 0.5194], ["O", "8f", 0.2152, 0.403, 0.1086]], "relaxed_in": "r²SCAN+U (U = 2.3 eV on Co)", "starting_structure": "a calculated one from the Materials Project"}, "values": {"magnetic_order": "antiferromagnetic", "kind_of_order_is_decided_in_this_method": false, "net_moment_μB_per_formula_unit": 0.0, "site_moments_μB": {"Co": [3.1, -3.1], "O3": [0.32, -0.32], "O4": [0.06, -0.06], "O5": [0.07, -0.07], "O6": [0.1, -0.1]}, "list_of_orders": [{"order": "the ground state's order (spins opposed in half of the Co–Co pairs at 5.15 Å and none at 5.66 Å)", "energy_meV_per_magnetic_atom": -19.5}, {"order": "spins opposed in half of the Co–Co pairs at 5.15 Å and all at 5.66 Å", "energy_meV_per_magnetic_atom": -19.2}, {"order": "spins opposed in all of the Co–Co pairs at 5.15 Å and none at 5.66 Å", "energy_meV_per_magnetic_atom": -6.5}, {"order": "spins opposed in all of the Co–Co pairs at 5.15 Å and all at 5.66 Å", "energy_meV_per_magnetic_atom": -5.4}, {"order": "parallel spins", "energy_meV_per_magnetic_atom": 0}]}, "ground_state": {"method": "r²SCAN+U", "program": "dft", "energy_above_hull_meV_per_atom": 80}, "notes_on_the_results": {"notes": ["By their coarse meshes of k-points, the list's energies can be several meV off.", "The crystal's relaxation moved far from the starting structure.", "Spins are opposed in half of the Co–Co pairs at 5.15 Å and in none at 5.66 Å. The spins form (1 1 −1) layers 1.3 to 4.5 Å apart, two up and two down.", "This is the lowest state found from 16 collinear starts. The list's distances and energies, per Co, are from rougher runs with fewer k-points, on one structure close to the final one. With the two compared states relaxed and with the full k-points, this state lies 20 meV per Co below parallel spins. The list leaves out further states, from −0.1 up.", "In its magnetic order, a distortion shifts atoms by up to 0.01 Å, which is averaged out in the structure that is given.", "The electrons with a U may settle in several states, and this is the lowest that a search found in this cell. A run that starts from free atoms' orbitals, with high parallel spins, ends instead in another insulating state. That lies 3 meV per atom above the lowest state that a search of the orbitals finds, with both on a starting guess that a learned potential had relaxed and DFT hadn't."]}}